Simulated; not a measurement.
{"material": "amorphous Si₈₆Ge₁₄ oxide", "family": "silicate glasses and oxynitrides", "design": {"base": "Si", "second": "Ge", "second_percent": 14, "third": null, "third_percent": 0, "fourth": null, "fourth_percent": 0, "nitrogen": 0}, "nominal_atomic_percent": {"Ge": 4.67, "O": 66.67, "Si": 28.67}, "method": "One cell of this glass, which learned potentials quenched from the melt and DFT then relaxed. One cell's values scatter about the glass's. Springs kept the hot anions from pairing. So fast a quench leaves more disorder than a real glass has, and the composition may really crystallise or unmix. VASP then calculated the cells in r²SCAN+rVV10 at one k-point, without spin. A cell counts as relaxed if no force is over 0.15 eV/Å. A learned potential proposes how the ions follow a strain or a field, and directions in which it slides are pinned. That can leave one cell's modulus a fifth too high. The moduli are Voigt's averages, an upper bound. Neighbours are counted within 1.32 times the cation's usual distance to its three nearest anions, and their means are over the cations. The mean bond length averages each kind of bond's median. The formation energy is from the elements' crystals and molecules, whose runs had their own cutoff and k-meshes, with no correction. The electrons' responses are plain r²SCAN's. The spectrum is of independent electrons on a finer mesh, with the empty bands raised by HSE06's shift. Tauc's line is fitted where α is 30,000 to 100,000 per cm, and no gap is given where it ends well below the cells' lowest transitions. The index is at 633 nm, from ε∞ in a finite field, with that spectrum's dispersion.", "check_against_measurements": {"summary": "Against measurements on dense films and bulk glasses of oxides and oxynitrides, this method's mean error, and its root-mean-square error in a change, were: density 1% low and 5% (45 cases); Young's modulus 18% low and 21% (29 cases); index 1% high and 3% (34 cases); dielectric constant κ 3% low and 37% (76 cases); Tauc gap 13% low and 23% (31 cases, and 1 with no value). Over amorphous materials of all sorts, they were 1% high and 2% for 50 bond lengths, and 1% high and 13% for 53 coordination numbers. No formation energy or thermal conductivity was compared.", "properties": {"density": {"bar": "met", "least_change_taken_as_resolved": "12%"}, "Young's modulus": {"bar": "missed, with an error in a change of 21% (23% among films), against a bar of 11% and 64% for predicting no change", "least_change_taken_as_resolved": "26%"}, "refractive index": {"bar": "missed, with an error in a change of 4.1% among films, against a bar of 3.5% and 19% for predicting no change", "least_change_taken_as_resolved": "7%"}, "dielectric constant κ": {"bar": "missed, with an error in a change of 37% (45% among films), against a bar of 15% and 90% for predicting no change", "least_change_taken_as_resolved": "57%"}, "Tauc gap": {"bar": "missed, with an error in a change of 23%, against a bar of 9% and 39% for predicting no change", "least_change_taken_as_resolved": "26%"}, "mean bond length": {"bar": "missed, with an error in a change of 2.7% among films, against a bar of 2% and 22% for predicting no change", "least_change_taken_as_resolved": "4%"}, "mean coordination number": {"bar": "missed, with an error in a change of 13% (15% among films), against a bar of 10% and 69% for predicting no change", "least_change_taken_as_resolved": "17%"}}}, "atoms_in_the_cell": {"Ge": 4, "O": 66, "Si": 29}, "density_g_per_cm3": 2.412, "youngs_modulus_gpa": 63.231, "mean_coordination": 4.0, "mean_bond_length_angstrom": 1.637, "formation_energy_ev_per_atom": -2.813, "static_dielectric_constant": 4.02, "refractive_index": 1.481, "tauc_gap_ev": 6.638, "bulk_modulus_gpa": 34.931, "shear_modulus_gpa": 26.384, "electronic_dielectric_constant": 2.171, "hse06_gap_between_levels_at_gamma_ev": 6.52, "failures": [], "structure_from_the_learned_potential": {"cubic_cell_side_angstrom": 11.448, "positions_angstrom": {"Ge": [[6.784, 1.345, 4.347], [6.018, 3.137, 6.92], [0.42, 2.026, 7.818], [9.75, 6.131, 4.906]], "O": [[4.975, 7.496, 9.4], [4.451, 0.445, 7.957], [4.218, 11.195, 3.041], [3.962, 9.673, 5.266], [3.159, 4.163, 0.524], [10.077, 5.364, 3.391], [6.023, 11.283, 1.088], [8.386, 3.403, 1.816], [5.049, 1.594, 10.246], [8.183, 1.111, 3.356], [1.048, 2.58, 4.532], [11.4, 5.543, 9.986], [1.116, 1.61, 2.101], [5.741, 1.832, 3.049], [11.236, 6.731, 5.604], [0.413, 0.315, 11.38], [5.386, 8.874, 0.243], [9.598, 7.493, 10.669], [6.751, 8.802, 4.072], [0.133, 9.094, 4.308], [6.004, 10.709, 9.923], [0.34, 3.756, 8.145], [6.199, 6.9, 2.336], [4.309, 2.812, 6.835], [7.478, 7.1, 7.222], [9.179, 10.071, 3.854], [6.578, 6.249, 4.841], [8.719, 5.195, 5.935], [4.759, 4.032, 9.886], [2.961, 8.451, 10.792], [4.195, 1.86, 1.212], [3.563, 0.731, 5.45], [1.865, 3.209, 10.07], [0.678, 4.204, 2.344], [6.031, 11.353, 4.995], [10.02, 1.437, 1.49], [4.412, 7.45, 4.074], [7.882, 9.547, 11.369], [2.047, 1.513, 7.458], [3.004, 3.294, 3.018], [11.251, 10.688, 2.233], [7.004, 2.512, 5.613], [5.17, 4.418, 2.021], [8.35, 8.931, 8.836], [10.979, 6.215, 1.042], [9.273, 4.756, 11.109], [10.784, 2.007, 6.451], [0.864, 6.77, 3.207], [8.943, 7.582, 4.424], [8.206, 9.425, 6.227], [2.482, 5.383, 9.485], [11.108, 0.26, 4.594], [2.123, 7.774, 5.328], [7.13, 3.071, 10.959], [10.059, 2.643, 3.883], [6.643, 2.642, 8.464], [5.982, 9.187, 7.644], [3.369, 9.262, 8.336], [6.251, 4.839, 6.983], [11.206, 0.827, 8.91], [4.296, 7.46, 6.72], [3.415, 11.024, 10.249], [4.555, 6.437, 0.335], [1.122, 10.012, 9.518], [7.029, 5.418, 0.517], [10.13, 10.15, 10.235]], "Si": [[11.441, 0.649, 1.437], [7.983, 4.129, 0.404], [11.397, 5.635, 2.481], [6.361, 10.128, 11.411], [3.557, 1.365, 6.936], [7.514, 8.691, 7.499], [4.73, 0.202, 9.539], [1.438, 2.929, 2.997], [5.686, 5.785, 1.312], [1.052, 4.514, 9.394], [10.775, 10.373, 3.75], [5.929, 2.882, 9.896], [3.68, 8.089, 5.354], [5.048, 0.749, 2.035], [4.664, 8.326, 8.037], [0.722, 7.616, 4.59], [2.665, 9.671, 9.746], [3.938, 3.402, 1.713], [4.44, 11.071, 4.66], [11.429, 11.073, 9.987], [11.081, 1.853, 4.882], [8.264, 9.014, 4.654], [3.205, 4.174, 10.364], [9.138, 2.197, 2.613], [6.007, 7.368, 3.839], [4.456, 7.797, 10.922], [10.275, 6.043, 11.045], [7.244, 5.848, 6.246], [9.007, 8.99, 10.307]]}}, "structure_relaxed_by_dft": {"cubic_cell_side_angstrom": 11.417, "positions_angstrom": {"Ge": [[6.77, 1.343, 4.328], [5.993, 3.127, 6.901], [0.41, 2.032, 7.799], [9.709, 6.105, 4.888]], "O": [[4.972, 7.484, 9.381], [4.429, 0.431, 7.927], [4.209, 11.145, 3.028], [3.96, 9.633, 5.262], [3.139, 4.152, 0.534], [10.037, 5.35, 3.364], [6.017, 11.257, 1.083], [8.359, 3.412, 1.813], [5.037, 1.578, 10.219], [8.161, 1.102, 3.323], [1.039, 2.587, 4.549], [11.386, 5.542, 9.942], [1.143, 1.6, 2.123], [5.713, 1.829, 3.039], [11.189, 6.705, 5.601], [0.444, 0.324, 11.352], [5.344, 8.853, 0.258], [9.579, 7.478, 10.636], [6.715, 8.779, 4.064], [0.128, 9.077, 4.32], [5.985, 10.661, 9.891], [0.372, 3.774, 8.086], [6.203, 6.875, 2.318], [4.281, 2.805, 6.823], [7.457, 7.091, 7.197], [9.145, 10.046, 3.823], [6.551, 6.22, 4.825], [8.683, 5.165, 5.923], [4.761, 4.014, 9.869], [2.926, 8.41, 10.757], [4.17, 1.849, 1.201], [3.546, 0.727, 5.421], [1.867, 3.203, 10.029], [0.692, 4.191, 2.351], [6.021, 11.319, 4.986], [10.021, 1.461, 1.488], [4.389, 7.415, 4.046], [7.852, 9.5, 11.354], [2.024, 1.487, 7.434], [3.02, 3.287, 3.038], [11.227, 10.659, 2.225], [6.98, 2.523, 5.585], [5.179, 4.395, 2.002], [8.327, 8.918, 8.815], [10.97, 6.194, 1.03], [9.269, 4.74, 11.068], [10.721, 2.007, 6.45], [0.859, 6.756, 3.209], [8.91, 7.559, 4.402], [8.193, 9.414, 6.205], [2.503, 5.384, 9.46], [11.067, 0.272, 4.582], [2.114, 7.743, 5.331], [7.131, 3.044, 10.928], [10.014, 2.653, 3.888], [6.633, 2.613, 8.433], [5.96, 9.176, 7.612], [3.349, 9.225, 8.304], [6.215, 4.832, 6.987], [11.156, 0.851, 8.904], [4.299, 7.42, 6.7], [3.402, 10.978, 10.227], [4.532, 6.411, 0.335], [1.102, 9.993, 9.475], [7.01, 5.406, 0.473], [10.092, 10.144, 10.235]], "Si": [[0.018, 0.655, 1.44], [7.973, 4.119, 0.39], [11.372, 5.619, 2.473], [6.337, 10.092, 11.385], [3.535, 1.353, 6.91], [7.495, 8.683, 7.476], [4.714, 0.189, 9.508], [1.452, 2.923, 3.016], [5.681, 5.766, 1.293], [1.072, 4.521, 9.347], [10.741, 10.348, 3.74], [5.926, 2.859, 9.869], [3.672, 8.05, 5.339], [5.027, 0.74, 2.024], [4.654, 8.301, 8.011], [0.712, 7.596, 4.595], [2.641, 9.635, 9.713], [3.934, 3.389, 1.715], [4.431, 11.029, 4.648], [11.394, 11.058, 9.967], [11.035, 1.862, 4.883], [8.234, 8.994, 4.633], [3.208, 4.164, 10.343], [9.115, 2.206, 2.603], [5.987, 7.34, 3.821], [4.427, 7.772, 10.897], [10.263, 6.032, 11.004], [7.213, 5.828, 6.236], [8.982, 8.972, 10.286]]}}, "run_times": ["melt and quench on the learned potential PET-MAD-S 1.6 (with VASP's single points, to correct its pressure), 6 runs (99 to 102 atoms): 6,043 to 8,438 s each on 4 vCPUs (AMD EPYC).", "r²SCAN+rVV10 relaxation in VASP, 6 runs (99 to 102 atoms): 420 to 2,054 s each on 16 vCPUs (AMD EPYC, Intel Xeon).", "r²SCAN response to a field in VASP, 4 runs (99 to 102 atoms): 1,317 to 1,893 s each on 16 vCPUs (AMD EPYC).", "r²SCAN+rVV10 force constants in VASP, 4 runs (99 to 102 atoms): 794 to 1,789 s each on 16 vCPUs (AMD EPYC, Intel Xeon).", "r²SCAN+rVV10 elastic constants in VASP, 6 runs (99 to 102 atoms): 1,362 to 2,485 s each on 16 vCPUs (AMD EPYC).", "HSE06 levels in VASP, 4 runs (99 to 102 atoms): 157 to 307 s each on 16 vCPUs (AMD EPYC).", "r²SCAN optical spectrum in VASP, 4 runs (99 to 102 atoms): 490 to 1,256 s each on 16 vCPUs (AMD EPYC).", "r²SCAN response to a field in VASP (again, by damped steps, as the Born charges had missed their sum rule) (99 atoms): 1,747 s on 16 vCPUs (AMD EPYC)."]}